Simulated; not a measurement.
{"formula": "Li2YbPuF8", "space_group": "I-4", "property": "band gap", "method": {"name": "HSE06, without phonons or spin–orbit coupling", "program": "dft", "known_error": "We have no test on such magnets, and in our tests on four magnetic dioxides of actinides HSE06 missed the measured gap by 0.3 eV on average."}, "notes": ["HSE06 with spin–orbit coupling isn't set up here for magnets.", "Spin–orbit coupling, which is left out, splits a partly filled f shell, and may change this gap markedly.", "Coordinates of k are in the reciprocal axes of the conventional cell.", "The remaining notes are on the crystal's structure and ground state.", "r²SCAN binds trivalent Yb too weakly, by about 0.6 eV for each Yb atom beyond its usual error, and divalent YbCl₂ by 0.4, in our tests against measurement. It also puts Yb's filled 4f levels too high, which narrows the gap of a compound of divalent Yb or closes it.", "A partly filled 5f shell has several states in r²SCAN, and a calculation can end in one that is up to 0.1 eV per atom above the lowest, with another gap and another ranking of the magnetic orders.", "r²SCAN can give a metal moments that are too large, or that the real one lacks, and can choose the wrong order."], "caution": "The crystal's structure or ground state is in some doubt; see the notes after the results.", "structure": {"cell": {"a": 5.202, "c": 10.974}, "sites": [["Li", "2a", 0, 0, 0], ["Li", "2c", 0, 0.5, 0.25], ["Yb", "2b", 0, 0, 0.5], ["Pu", "2d", 0, 0.5, 0.75], ["F", "8g", 0.1685, 0.2743, 0.9189], ["F", "8g", 0.1591, 0.7753, 0.3347]], "relaxed_in": "r²SCAN", "starting_structure": "a calculated one from the Alexandria database"}, "values": {"band_gap_eV": 1.36, "gap_type": "direct", "valence_top_at": "zone-boundary point k = (0.5, 0.5, 0)", "conduction_bottom_at": "zone-boundary point k = (0.5, 0.5, 0)", "least_direct_gap_eV": 1.36, "band_gap_with_spin_orbit_eV": null}, "ground_state": {"method": "r²SCAN", "program": "dft", "energy_above_hull_meV_per_atom": 0, "band_gap_eV": 0.0, "band_gap_with_spin_orbit_eV": 0.0, "magnetic_order": "ferrimagnetic", "kind_of_order_is_decided_in_this_method": false}, "notes_on_the_results": {"notes": ["Both edges belong to the majority spin.", "The conduction bands are as low at Γ, to within 0.01 eV.", "The structure was relaxed as a metal's, since r²SCAN leaves it no gap.", "The remaining notes are on the crystal's structure and ground state.", "The ground state's moments on plutonium are the spins alone, without the orbital moments that spin–orbit coupling brings. The real moments on plutonium, and their order, may be quite different, or they may vanish.", "The magnetic order is undecided, since the runs disagree on how the lowest states rank.", "A distortion to a lower symmetry strains the crystal by up to 0.3% and shifts atoms by up to 0.03 Å, which is averaged out in the structure that is given.", "The ground state's Fermi level lies less than 0.1 eV above a gap of about 0.8 eV, with 1 electron between them for every 12 atoms, and less than 0.1 eV below a gap of about 0.5 eV, with 1 hole between them for every 12 atoms. r²SCAN puts the filled 5f levels of plutonium too high and the empty ones too low, which can close a gap, and then makes its magnetic order unreliable. Such salts are usually insulators, so the real crystal may well have a gap."]}, "run_times": {"this_property": ["HSE06 single point with band energies, 2 runs (12 atoms, 112 k-points, bands at 4 k-points, spin-polarised): 23 to 36 min each on 16 vCPUs (Intel Xeon).", "PBEsol+U single point, 2 runs (12 atoms, 3×3×3 k-mesh, spin-polarised): 82 s to 6.0 min each on 4 vCPUs (Intel Xeon).", "PBEsol+U search for the lowest filling of the orbitals (12 atoms, 3×3×3 k-mesh, spin-polarised, light settings): 4.4 min on 4 vCPUs (Intel Xeon).", "HSE06 single point with band energies, with its SCF unconverged (12 atoms, 112 k-points, bands at 4 k-points, spin-polarised): 2.0 min on 16 vCPUs (Intel Xeon).", "Together these used 17 vCPU-hours."]}}